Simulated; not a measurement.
{"formula": "CsRhAs", "space_group": "P4/nmm", "property": "orbital make-up of the electronic states", "method": {"name": "r²SCAN+rVV10, with Löwdin's projections of the states", "program": "our DFT code", "known_error": "In our tests on 61 crystals, our DFT code and VASP agreed within 0.05 eV on a centre and 1 point on a share nine times in ten, but another choice of orbitals often changes a share by 10 to 60% of itself, and typically moves a centre by 0.1 eV, or by 0.3 for an early metal's d and 0.7 for a metal's p."}, "notes": ["Our DFT code projects the states on free atoms' orbitals, made orthogonal by Löwdin's method, and our own script averages over energy, so counts and shares are approximate."], "caution": "Some of these results are doubtful; see the notes after them.", "values": {"filled_shells": null, "shares_at_the_fermi_level_percent": null}, "structure": {"origin_choice": 2, "cell": {"a": 4.044, "c": 11.978}, "sites": [["Cs", "2c", 0.25, 0.25, 0.2878], ["Rh", "2a", 0.75, 0.25, 0], ["As", "2c", 0.25, 0.25, 0.887]], "relaxed_in": "r²SCAN+rVV10", "starting_structure": "a calculated one from the Alexandria database"}, "ground_state": {"method": "r²SCAN+rVV10", "program": "our DFT code", "energy_above_hull_meV_per_atom": 0, "magnetic_order": "ferromagnetic", "kind_of_order_is_decided_in_this_method": false}, "notes_on_the_results": {"notes": ["A run for this analysis departs from the ground state's: a moment differs by 0.24 μB. So one of the two isn't converged, or they are in different states. For that reason its figures, which follow, don't count as the crystal's values. Filled states per atom, of the shells that this analysis covers, with their centre, and in brackets their mean energies around the 10% and the 90% mark: Cs 5p, 6.0 electrons at −10.51 eV (−11.01 to −10.17); Rh 4d, 8.2 electrons at −3.41 eV (−5.43 to −1.73); As 4s, 1.7 electrons at −11.94 eV (−12.81 to −6.19); As 4p, 3.7 electrons at −4.13 eV (−6.14 to −1.38). Energies are from the Fermi level, and states are counted down to −12 eV, or −17 for Cs 5p, As 4s and As 4p. A shell may have gaps between its marks, and a little weight in a distant band can pull either one far out.", "A run for this analysis departs from the ground state's: a moment differs by 0.24 μB. So one of the two isn't converged, or they are in different states. For that reason its figures, which follow, don't count as the crystal's values. States at the Fermi level, per eV and per atom of each element: Rh 4d 0.369, As 4s 0.021 and As 4p 0.320. So the states there are 28% Rh 4d, 2% As 4s, 24% As 4p and 46% in other orbitals. All the states, of both spins, per eV and atom: 0.440 at the Fermi level. Below it they average 0.449 over 0.3 eV and 0.273 over 1.5 eV, and above it 0.729 and 0.759. Within 1.5 eV of the Fermi level, and averaged over about 0.1 eV, that density is highest (0.95) at +0.30 eV. It is lowest (0.19) at −1.00 eV. The empty d shell of Cs isn't projected on, though those of Ca, Sr and Ba are. So the other atoms' figures take in part of that weight, and can read up to about a fifth higher than they would beside one of those three.", "The remaining notes are on the crystal's structure and ground state.", "The magnetic order is undecided, since a rougher run with opposed spins, which are slight within the atomic spheres, ended near or below parallel spins and wasn't followed up. DFT often gives a metal weak moments that the real one lacks, so this one's may not be real."]}, "run_times": {"this_property": ["Our DFT code, r²SCAN+rVV10 single point with density of states, 2 runs (6 atoms, 1,536-point k-mesh for the density of states, spin-polarised): 55 s (243 k-points) and 81 s (845 k-points) on 16 vCPUs (Intel Xeon)."]}}